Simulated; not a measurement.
{"formula": "Y3Co7Al2", "space_group": "R-3m", "property": "magnetocrystalline anisotropy and orbital moments", "method": {"name": "r²SCAN with spin–orbit coupling, in the projected form, by second variation, summed by tetrahedra, without the spins' canting", "program": "dft", "known_error": "On 20 ferromagnetic metals in our tests, given their measured structures and orders, it had the measured easy direction for 16 and the anisotropy constant within a factor of two for 10, but another order can reverse its sign. r²SCAN has no unique form for spins that can tilt. On 60 random magnets with small cells, in the DFT code but with smearing, older PAW data and coarser k-meshes, the spin–orbit part in its multicollinear form, which we trust less, differed from the projected form's by a median of 21%, and had the other sign for 6."}, "notes": ["The anisotropy is for 0 K, and includes the dipolar energy. We haven't tested the orbital moments against measurements.", "The remaining notes are on the crystal's structure and ground state.", "r²SCAN puts the magnetic metals Cr, Fe and Co too low in energy beside many of their compounds, so one that has been made can seem unstable, most of all where that element is among its competing phases.", "r²SCAN can give a metal moments that are too large, or that the real one lacks, and can choose the wrong order."], "values": {"anisotropy_constant_MJ_per_m3": -0.047, "anisotropy_energy_meV_per_magnetic_atom": -0.0076, "easy_plane_at_right_angles_to": "c", "direction_is_clear_of_the_k_point_error": true, "orbital_moments_μB": {"spins along c": {"Y2": -0.01, "Co1": 0.077, "Co2": 0.078}, "spins along a": {"Y2": -0.014, "Co1": 0.076, "Co2": 0.077}}}, "structure": {"cell": {"a": 5.171, "c": 23.564}, "sites": [["Y", "3a", 0, 0, 0], ["Y", "6c", 0, 0, 0.1404], ["Co", "3b", 0, 0, 0.5], ["Co", "18h", 0.1641, 0.8359, 0.4167], ["Al", "6c", 0, 0, 0.3314]], "relaxed_in": "r²SCAN", "starting_structure": "a calculated one from the Alexandria database"}, "ground_state": {"method": "r²SCAN", "program": "dft", "energy_above_hull_meV_per_atom": 37, "magnetic_order": "antiferromagnetic"}, "notes_on_the_results": {"notes": ["In the calculated order, spins are parallel out to 2.62 Å, and opposed in all of the Co2–Co2 pairs at 3.93 Å and in none at 4.19 Å. An element's sites are numbered as they come in the structure. The real crystal's pattern can be another.", "Spin–orbit coupling is added to the collinear state by second variation. In r²SCAN the spin moments within atomic spheres are Y2 ±0.26, Co1 ±1.85, Co2 ±1.41 μB.", "The spins lie in the plane at right angles to c. Along c they cost 0.0076 meV per magnetic atom more, so K = −0.047 MJ/m³, to within about 0.016 from the k-points and how they are summed.", "In meV per magnetic atom, the energy along a less that along c is made of +0.0103 from spin–orbit coupling in second variation with smearing, +0.0010 from removing the smearing and −0.0188 from the dipolar fields between the atoms (without a sample's shape). Half the change in each element's spin–orbit energy is Y +0.0060, Co +0.0053, Al +0.0002. That splits what two elements cause together equally between them, and would add up to the first part if second order were exact.", "Orbital moments are means over a site's atoms, projected on orthogonalised (Löwdin) atomic orbitals, in second variation, and positive where parallel to the atom's spin.", "The dipolar part is summed over the spin density of the run without spin–orbit coupling. It leaves out each atom's field on itself, taking an atom to be all the points that lie nearest to it. With touching spheres as the atoms, it would be −0.0183 meV per magnetic atom, in place of −0.0188.", "In its projected form, r²SCAN sees the spin density only along the direction that is being tested, so a tilt of the spins away from that direction has no exchange field. Symmetry lets the spins cant when they lie along some of these directions. The projected form leaves out the energy of that canting, which can exceed the whole anisotropy, and reverse its sign.", "The finest k-mesh has 784 points. The directions' energies are summed on it by tetrahedra, which have no smearing but converge more slowly with the k-mesh. The density, the spin and orbital moments and the elements' shares have a Gaussian smearing of 0.1 eV. The PAW data and the cutoff, of 561 eV, are the defaults of the DFT code."]}, "run_times": {"this_property": ["r²SCAN single point (24 atoms, 98 k-points, spin-polarised): 39 s on 8 vCPUs (Intel Xeon).", "NumPy and SciPy, dipolar sum over the spin density: 13 s on 8 vCPUs (Intel Xeon).", "r²SCAN single point with force-theorem magnetic anisotropy, continued from the converged state, 2 runs (24 atoms, 98 k-points, spin-polarised): 2.1 min and 5.7 min (784-point k-mesh for the non-self-consistent bands) on 8 vCPUs (Intel Xeon).", "Together these used 69 vCPU-minutes."]}}